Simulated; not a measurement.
{"formula": "MgTi4GaN2", "space_group": "P-6m2", "property": "orbital make-up of the electronic states", "method": {"name": "r²SCAN, with Löwdin's projections of the states", "program": "our DFT code", "known_error": "In our tests on 61 crystals, our DFT code and VASP agreed within 0.05 eV on a centre and 1 point on a share nine times in ten, but another choice of orbitals often changes a share by 10 to 60% of itself, and typically moves a centre by 0.1 eV, or by 0.3 for an early metal's d and 0.7 for a metal's p."}, "notes": ["Our DFT code projects the states on free atoms' orbitals, made orthogonal by Löwdin's method, and our own script averages over energy, so counts and shares are approximate.", "A shell's centre is the mean energy of the middle 80% of its filled states, over all its element's atoms, and its marks are the means around their 10% and 90% points. Its count includes its share of the bonds, so a formally empty shell has one too.", "What a shell has below the lowest energy that is counted, as in the 2s bands of N, O and F, is left out, so its count can be short.", "Energies are from the Fermi level, and states are counted down to −12 eV, or −17 for Ga 4s. A shell may have gaps between its marks, so its centre is a mean and needn't be a level. Weight in a distant band can pull a mark far out, and the centre too.", "Densities of states are of both spins, and are converged to about 5%, except beside narrow peaks and in dips. Those at the Fermi level are averaged over about 0.1 eV, so beside a steep edge they take in its tail.", "The rest of the states lies in shells that aren't named, such as most elements' outer s, or in no orbital, as between the atoms. Most metals' empty p shells aren't projected on, so their neighbours' counts and shares take in part of that weight."], "structure": {"cell": {"a": 3.02, "c": 13.889}, "sites": [["Mg", "1a", 0, 0, 0], ["Ti", "2g", 0, 0, 0.3448], ["Ti", "2h", "1/3", "2/3", 0.1819], ["Ga", "1d", "1/3", "2/3", 0.5], ["N", "2i", "2/3", "1/3", 0.262]], "relaxed_in": "r²SCAN", "starting_structure": "a calculated one from the Open Quantum Materials Database"}, "values": {"filled_shells": {"Ti 3d": {"electrons_per_atom": 2.8, "centre_eV": -2.34, "lower_mark_eV": -5.9, "upper_mark_eV": -0.3}, "Ga 4s": {"electrons_per_atom": 1.2, "centre_eV": -6.31, "lower_mark_eV": -9.2, "upper_mark_eV": -3.0}, "Ga 4p": {"electrons_per_atom": 2.3, "centre_eV": -2.94, "lower_mark_eV": -7.4, "upper_mark_eV": -1.2}, "N 2p": {"electrons_per_atom": 4.1, "centre_eV": -5.59, "lower_mark_eV": -6.7, "upper_mark_eV": -4.7}}, "states_at_the_fermi_level_per_eV_per_atom": 0.55, "mean_states_per_eV_per_atom_in_ranges_from_the_fermi_level": {"−1.5 to 0 eV": 0.56, "−0.3 to 0 eV": 0.48, "0 to 0.3 eV": 0.58, "0 to 1.5 eV": 0.65}, "shares_at_the_fermi_level_percent": {"Ti 3d": 85, "Ga 4p": 3, "N 2p": 2, "the rest": 10}, "states_at_the_fermi_level_per_eV_per_atom_of_its_element": {"Ti 3d": 0.93, "Ga 4s": 0.014, "Ga 4p": 0.12, "N 2p": 0.039}}, "ground_state": {"method": "r²SCAN", "program": "our DFT code", "energy_above_hull_meV_per_atom": 60, "magnetic_order": "none"}, "notes_on_the_results": {"notes": ["Within 1.5 eV of the Fermi level the density of states, per eV and atom and averaged over about 0.1 eV, is highest (1.03) at +1.40 eV. Within 1.5 eV of the Fermi level it is lowest (0.38) at +0.40 eV."]}, "run_times": {"this_property": ["Our DFT code, r²SCAN single point with density of states (8 atoms, 507 k-points, 3,125-point k-mesh for the density of states): 36 s on 4 vCPUs (AMD EPYC)."]}}